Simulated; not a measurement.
{"material": "PtSeTe on WSeS", "family": "stacked monolayers of transition-metal dichalcogenides", "design": {"first": "WSeS", "second": "PtSeTe"}, "what": "The band offsets of one monolayer on another. The barrier for an electron is the second sheet's conduction edge less the first's, and for a hole the first's valence edge less the second's. Where a sheet's two faces are of different elements, the one named last faces the other sheet. A polar sheet's free structure may be given either way up. No sheet's stability was tested. Structures are Cartesian, in Å.", "method": "Each free sheet is relaxed in r²SCAN+rVV10 within its structure type, after a rough relaxation in PBEsol. Its band edges against the vacuum are HSE06's, with r²SCAN's shift by spin–orbit coupling. A slightly strained common cell, relaxed in r²SCAN+rVV10, adds the dipole that joining makes. It stands for a twisted or incommensurate stack, on which the spacing and binding depend. The sheets' mixing of states and screening of each other are left out, as are excitons, and an alloy is one ordered cell. All is in VASP, without spin polarisation.", "check_against_measurements": {"summary": "Five measured barriers for electrons, all between dichalcogenides of Mo, W or Pt, were missed by 0.07 eV on average, and the difference between two that share a sheet by 0.13 eV, against 0.29 for predicting no change. Three are differences of excitons' energies that neglect their binding, so are probably too small (Baranowski 2017, Catanzaro 2023, Zhao 2024), one is converted from a valence offset (Li 2021, with Goryca 2019's gaps), and the only one from tunnelling spectra was missed by 0.26 eV (Zhang 2025). No polar sheet, no sheet of Zr, Hf or Pd, and no gap or binding energy was checked.", "properties": {"barrier for electrons": {"bar": "missed, with only five measured junctions and four independent changes, where it asks for six of each (their error in a change was 0.13 eV, against 0.29 for predicting none)", "least_change_taken_as_resolved": "0.3 eV"}}, "failed": {"barrier for holes": "an error in a change of 1.12 eV, against a bar of 0.35 and 1.07 for predicting no change, mostly through three doubtful measurements among nine"}}, "caution": "Some of these results are doubtful; see the notes after them.", "first": {"name": "WSeS", "formula": "WSeS", "structure_type": "trigonal prisms, like MoS₂", "edges_against_the_facing_vacuum_eV": {"r2SCAN": {"valence": -5.966, "conduction": -4.127}, "HSE06": {"valence": -6.168, "conduction": -3.981}, "HSE06_with_spin_orbit_shift": {"valence": -5.938, "conduction": -4.034}}, "edges_in_this_cell's_zone": ["K", "K"], "gap_eV": 1.904, "least_direct_gap_eV": 1.904, "vacuum_rise_from_far_to_facing_side_eV": 0.709, "before_relaxing": {"symbols": ["S", "W", "Se"], "cell": [[3.1702, 0.0, 0.0], [-1.5851, 2.745474, 0.0], [0.0, 0.0, 17.387262]], "positions": [[0.0, 1.830316, 7.0], [0.0, 0.0, 8.583144], [0.0, 1.830316, 10.387262]]}, "relaxed": {"symbols": ["S", "W", "Se"], "cell": [[3.237731, 0.0, 0.0], [-1.618866, 2.803957, 0.0], [0.0, 0.0, 17.230382]], "positions": [[-0.0, 1.869305, 7.0], [-0.0, 0.0, 8.529773], [-0.0, 1.869305, 10.230382]]}}, "second": {"name": "PtSeTe", "formula": "PtTeSe", "structure_type": "octahedra, like CdI₂", "edges_against_the_facing_vacuum_eV": {"r2SCAN": {"valence": -4.976, "conduction": -3.849}, "HSE06": {"valence": -5.115, "conduction": -3.682}, "HSE06_with_spin_orbit_shift": {"valence": -4.844, "conduction": -3.713}}, "edges_in_this_cell's_zone": ["Γ", "0.82 Å⁻¹ from Γ"], "gap_eV": 1.131, "least_direct_gap_eV": 1.656, "vacuum_rise_from_far_to_facing_side_eV": -0.883, "before_relaxing": {"symbols": ["Se", "Pt", "Te"], "cell": [[3.6608, 0.0, 0.0], [-1.8304, 3.170346, 0.0], [0.0, 0.0, 17.188142]], "positions": [[-0.0, 2.113564, 7.0], [0.0, 0.0, 8.444454], [1.8304, 1.056782, 10.188142]]}, "relaxed": {"symbols": ["Se", "Pt", "Te"], "cell": [[3.832608, 0.0, 0.0], [-1.916304, 3.319136, 0.0], [0.0, 0.0, 16.727501]], "positions": [[-0.0, 2.212757, 7.0], [-0.0, 0.0, 8.309944], [1.916304, 1.106379, 9.727501]]}}, "alignment": "type II, with electrons in WSeS and holes in PtSeTe, 0.92 eV apart", "barriers_from_first_into_second_eV": {"electron": 0.215, "hole": -0.987}, "stack": {"principal_strains": [[0.0126, 0.0126], [-0.0122, -0.0122]], "spacing_A": 3.628, "rigid_binding_meV_per_A2": 15.97, "rise_of_second_sheet_by_the_dipole_eV": -0.107, "before_relaxing": {"symbols": ["S", "W", "Se", "S", "W", "Se", "S", "W", "Se", "S", "W", "Se", "Se", "Pt", "Te", "Se", "Pt", "Te", "Se", "Pt", "Te"], "cell": [[6.557372, 0.0, 0.0], [-3.278687, 5.678851, 0.0], [0.0, 0.0, 23.449883]], "positions": [[0.0, 1.892951, 10.230382], [0.0, 0.0, 8.700609], [0.0, 1.892951, 7.0], [-1.639343, 4.732376, 10.230382], [-1.639343, 2.839425, 8.700609], [-1.639343, 4.732376, 7.0], [3.278686, 1.892951, 10.230382], [3.278686, 0.0, 8.700609], [3.278686, 1.892951, 7.0], [1.639343, 4.732376, 10.230382], [1.639343, 2.839425, 8.700609], [1.639343, 4.732376, 7.0], [1.402895, 2.062951, 16.449883], [0.31, 3.9559, 15.139939], [-0.782895, 2.06295, 13.722382], [4.681581, 0.17, 16.449883], [3.588686, 2.06295, 15.139939], [2.495791, 0.17, 13.722382], [-1.875791, 3.955901, 16.449883], [0.31, 0.17, 15.139939], [2.495791, 3.9559, 13.722382]]}, "relaxed": {"symbols": ["S", "W", "Se", "S", "W", "Se", "S", "W", "Se", "S", "W", "Se", "Se", "Pt", "Te", "Se", "Pt", "Te", "Se", "Pt", "Te"], "cell": [[6.557372, 0.0, 0.0], [-3.278687, 5.678851, 0.0], [0.0, 0.0, 23.606724]], "positions": [[0.004227, 1.89237, 10.19625], [-0.000132, -0.000693, 8.686173], [0.000426, 1.892899, 7.0], [-1.64073, 4.729705, 10.203176], [-1.63886, 2.838901, 8.686751], [-1.639529, 4.732157, 7.000925], [3.279733, 1.893564, 10.206721], [3.277264, 0.000685, 8.686891], [3.278889, 1.893136, 7.001384], [1.63548, 4.735239, 10.200566], [1.640642, 2.840247, 8.686136], [1.639091, 4.732726, 7.000581], [1.402012, 2.063064, 16.606724], [0.309457, 3.956023, 15.274897], [-0.790327, 2.064074, 13.832923], [4.683523, 0.168795, 16.606607], [3.587992, 2.062596, 15.28022], [2.498415, 0.173617, 13.827663], [-1.874046, 3.957226, 16.606408], [0.309829, 0.169558, 15.273674], [2.498759, 3.950823, 13.829504]]}}, "notes_on_the_results": {"warnings": ["One barrier is too near zero for this method to settle the type of alignment."]}, "run_times": ["r²SCAN+rVV10 relaxation of a free sheet in VASP, on 10×10 k-points (3 atoms): 328 s on 16 vCPUs (Intel Xeon).", "r²SCAN and HSE06 bands of a free sheet in VASP, on 18×18 k-points (3 atoms): 591 s on 16 vCPUs (AMD EPYC).", "r²SCAN bands of a free sheet with spin–orbit coupling in VASP, on 36×36 k-points (3 atoms): 524 s on 16 vCPUs (AMD EPYC).", "r²SCAN+rVV10 relaxation of a free sheet in VASP, on 8×8 k-points (3 atoms): 278 s on 16 vCPUs (AMD EPYC).", "r²SCAN and HSE06 bands of a free sheet in VASP, on 12×12 k-points (3 atoms): 87 s on 16 vCPUs (Intel Xeon).", "r²SCAN bands of a free sheet with spin–orbit coupling in VASP, on 24×24 k-points (3 atoms): 518 s on 16 vCPUs (AMD EPYC).", "r²SCAN+rVV10 search for the stack's spacing in VASP, on 4×4 k-points (21 atoms): 1,593 s on 16 vCPUs (Intel Xeon).", "r²SCAN+rVV10 relaxation of the stack in VASP, on 4×4 k-points (21 atoms): 780 s on 16 vCPUs (Intel Xeon).", "r²SCAN+rVV10 energy and dipole of the stack in VASP, on 4×4 k-points (21 atoms): 325 s on 16 vCPUs (AMD EPYC).", "r²SCAN+rVV10 energy and dipole of the stack's lower sheet in VASP, on 4×4 k-points (12 atoms): 306 s on 16 vCPUs (AMD EPYC).", "r²SCAN+rVV10 energy and dipole of the stack's upper sheet in VASP, on 4×4 k-points (9 atoms): 140 s on 16 vCPUs (Intel Xeon)."]}